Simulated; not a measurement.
{"formula": "KSnCl3", "space_group": "R3c", "property": "refractive index and optical absorption", "method": {"name": "r²SCAN+rVV10 by independent particles, moved to HSE06's gap, without excitons, local fields, phonons or spin–orbit coupling", "program": "dft", "known_error": "In our tests on 54 crystals with direct gaps over 1.2 eV, it missed the refractive index measured below the gap by 3% on average, while Abbe numbers were about a quarter too high, and absorption near the edge was often only half the measured."}, "notes": ["The onsets rest on HSE06's gap, which is too narrow in such halides, and leave out excitons, which lower a real edge and so take back part of that error. In our tests on five, that gap lay from 1.5 eV under the measured edge of absorption to 0.3 above it.", "If this is a halide perovskite, its gap with the coupling is far too narrow: in our tests by 0.5 eV with germanium, and in static cubic cells by 1.1 to 2.1 with tin and 1.5 with lead.", "The remaining notes are on the crystal's structure and ground state.", "The gap of a halide in r²SCAN+rVV10 is typically 25 to 35% too narrow, by our tests.", "With spin–orbit coupling a gap in r²SCAN+rVV10 is usually too narrow, so it needn't be nearer the real one than the gap without."], "caution": "Some of these results are doubtful; see the notes after them.", "structure": {"cell": {"a": 8.018, "c": 16.477}, "sites": [["K", "6a", 0, 0, 0], ["Sn", "6a", 0, 0, 0.244], ["Cl", "18b", 0.0834, 0.4, 0.3168]], "relaxed_in": "r²SCAN+rVV10", "starting_structure": "a calculated one, made by putting other elements into a structure from the Materials Project or the Crystallography Open Database and relaxing it with the learned potential PET-OMat"}, "values": {"refractive_index_at_long_wavelengths": 1.88, "electronic_permittivity": 3.52, "refractive_index_at_589_nm": 1.95, "refractive_index_at_589_nm_by_polarisation": {"across c": 1.96, "along c": 1.91}, "birefringence_at_long_wavelengths": 0.047, "birefringence_at_589_nm": 0.056, "abbe_number": 17, "onset_of_direct_absorption_at_1_per_μm_eV": 4.2, "onset_above_band_gap_eV": 0.0, "onset_of_direct_absorption_at_10_per_μm_eV": 4.3, "direct_absorption_at_589_nm_per_μm": 0, "efficiency_of_an_ideal_solar_cell_0.5_μm_thick_by_direct_absorption_percent": 0.0}, "ground_state": {"method": "r²SCAN+rVV10", "program": "dft", "energy_above_hull_meV_per_atom": 26, "magnetic_order": "none"}, "notes_on_the_results": {"notes": ["Every transition is moved up by 0.47 eV, which makes the least direct gap 4.20 eV, as in HSE06. That is also its band gap.", "The transition across r²SCAN+rVV10's least direct gap, at Γ, is allowed: its Kane energy 2|p|²/m is 3.48 eV, as a mean over polarisations (5.2 across c and 0.00 along c). That is summed over the 2 transitions within about 0.03 eV of the lowest.", "The polarisations' onsets lie close together: their spread, from where one reaches 1 per μm to where all do, is 0.07 eV.", "Up to 11 eV, the mean ε₂, smoothed by 0.1 eV, has peaks of 5.0 at 4.7 eV, 4.7 at 6.4 eV and 3.2 at 10.0 eV.", "Spin–orbit coupling, which is left out, narrows the least direct gap by 0.23 eV, and may move the onsets by as much.", "The remaining notes are on the crystal's structure and ground state.", "The crystal's relaxation moved far from the starting structure.", "Another structure of this formula, one built by analogy in space group Pnma, lies 24 meV per atom below the crystal."]}, "run_times": {"this_property": ["HSE06 single point with band energies (10 atoms, 3×3×3 k-mesh, bands at 4 k-points): 33 s on 16 vCPUs (Intel Xeon).", "r²SCAN+rVV10 single point with independent-particle optics (10 atoms, 4×4×4 k-mesh, 98 bands, k·p interpolation between the k-points): 57 s on 4 vCPUs (Intel Xeon).", "r²SCAN+rVV10 single point with independent-particle optics (10 atoms, 4×4×4 k-mesh, 1 k-point for the optics, 27 empty bands): 40 s on 4 vCPUs (Intel Xeon).", "Together these used 15 vCPU-minutes."]}}